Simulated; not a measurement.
{"formula": "TiO2", "space_group": "P4_2/mnm", "property": "point defect", "of": {"defect": "interstitial B"}, "method": {"name": "HSE06 supercell at one k-point, with the atoms relaxed from where r²SCAN left them after a search in PBEsol, and corrected for its size, with r²SCAN's changes of energy in a larger supercell of 192 atoms", "program": "VASP 6.6.1, with our DFT code for the band gap and the permittivities, and pydefect 0.10.1 for the correction", "known_error": "This sort of defect wasn't checked systematically, but donors' levels deeper than 0.1 eV were 0.3 eV from measured ones on average, and anion vacancies' 0.5 eV; those tests had no larger supercell and no relaxation in the hybrid. This method failed a later check on impurities of many sorts, though it would have passed without the cases in Ge. It missed 11 of 52 measured levels, and we allowed at most a fifth. With each missed one put at a band edge, it was off by 17% of the gap on average, and a guess of mid-gap by 24%. That leaves out 54 more, which it hadn't settled or hadn't been run for. Of the 33 in hosts other than Ge it missed 2, and was off by 9%, against that guess's 24%."}, "notes": ["Each charge's spin was chosen at a k-point that splits degenerate levels, and in PBEsol unless another came close there, so a higher one may be the true one. Only the nearest neighbours are listed, so longer bonds may be left out.", "In such a compound of Ti, HSE06's gap may be too wide as well as too narrow, and the levels' depths err with it.", "The remaining notes are on the crystal's structure and ground state.", "A real form can lie above another if it is made at high pressure or temperature. DFT can also misrank two forms, as r²SCAN puts rutile above anatase, and hcp Co above bcc.", "The gap in r²SCAN is typically 20 to 30% too narrow, by our tests."], "caution": "Some of these results are doubtful; see the notes after them.", "values": {"host_band_gap_eV": 3.4, "stable_charges": null, "transition_levels": [{"charges": "+3/+2", "above_valence_band_eV": 3.24, "below_conduction_band_eV": 0.16}, {"charges": "+2/+1", "above_valence_band_eV": null, "below_conduction_band_eV": null}, {"charges": "+1/0", "above_valence_band_eV": null, "below_conduction_band_eV": null}], "capture_of_a_carrier": {"charge_before": 2, "captures": "hole", "zero_phonon_line_eV": 3.24, "relaxation_energy_eV": 0.98, "mean_phonon_energy_meV": 83, "huang_rhys_factor": 11.8, "classical_barrier_to_nonradiative_capture_eV": 1.31, "emission_peak_if_radiative_eV": 2.26, "emission_width_at_300_K_eV": 0.7}}, "structure": {"cell": {"a": 4.597, "c": 2.954}, "sites": [["Ti", "2a", 0, 0, 0], ["O", "4f", 0.3046, 0.3046, 0]], "relaxed_in": "r²SCAN", "starting_structure": "a measured one from the Crystallography Open Database"}, "ground_state": {"method": "r²SCAN", "program": "our DFT code", "energy_above_hull_meV_per_atom": 14, "magnetic_order": "none"}, "notes_on_the_results": {"notes": ["Charges from +3 to +1 were calculated, in a supercell of 78 atoms whose images lie 9.7 Å apart. There, at one mean-value k-point, away from Γ, VASP relaxed about 17 defect structures with PBEsol, and then, with r²SCAN, the best at each charge that the defect held. A relaxation stops, often at its first step in the second functional, once it is predicted to gain under 4 meV more in the first or 8 meV in the second, and that gain is counted. One that runs out of steps may have up to 50 meV left. The size correction (after Kumagai and Oba) uses a static permittivity of over 200.", "VASP then relaxed the perfect cell and two of the defect's structures in HSE06, on the same lattice. The perfect cell's atoms moved by up to 0.01 Å, which gained 0.03 eV, and the defect's structures were given the same moves beforehand. The valence-band top is the perfect cell's highest level, moved by r²SCAN's step from its k-point to the true top. The gap of 3.40 eV is HSE06's by our DFT code on r²SCAN's structure, plus the 0.02 eV by which relaxing widened it at the cell's k-point.", "With r²SCAN, VASP also relaxed the states that are stable or nearly so in a larger supercell, of 192 atoms whose images lie 13.0 Å apart, and corrected them likewise. That changed their energies by +0.02 eV at +3 and 0.00 eV at +2. HSE06 wasn't run in that cell, and its energies at those charges are given the same changes.", "As the Fermi level rises through the gap, the defect's charge seems to go from +3 to +2, then +1, then 0. (+3/+2) lies 3.24 eV above the valence-band top and 0.16 eV below the conduction-band bottom. (+2/+1) isn't settled: at a charge of +1, a further electron may well be held like the one before it, but this method can't show by how much. (+1/0) isn't settled: at a charge of +1, a further electron may well be held like the one before it, but this method can't show by how much. It isn't known whether the defect can turn negative.", "At a charge of +3, it has 4 O at 1.49 Å. At a charge of +2, with one unpaired electron and 74% of the atoms' spin on one Ti, it has 4 O at 1.49 Å.", "The defect's own relaxation in HSE06 gained 0.04 eV at +3 and 0.07 eV at +2.", "At a charge of +2 the defect can capture a hole from the valence-band top, which frees 3.24 eV. The atoms then move, by 1.6 amu^½ Å in mass-weighted distance, and give 0.98 eV to phonons, so the emission peaks at 2.26 eV. Of that relaxation, 0.34 eV is the correction for the cell's size, mostly for the ions' polarisation beyond it. The motion and its forces are only those within the cell. By the forces that set off that motion, the phonons' mean energy is 83 meV, and so the Huang–Rhys factor is 12. That makes the band 0.67 eV wide at half its height in the cold, and 0.70 eV at 300 K. The two states' parabolas cross 1.3 eV up, which is the classical barrier to capture without light. Any error in HSE06's gap passes into these energies. Stiff modes rule the phonons' mean energy, so the Huang–Rhys factor is a lower bound. In our one test, HSE06 put the emission of C in GaN 0.6 eV too low.", "The search started with this B in the crystal's open spaces, in a bond, and sharing a site with an atom of each element, though the outermost charges may have begun only in the open spaces. Where that left a charge with several likely forms, r²SCAN relaxed each, and chose among them. A lower form that none of the starts leads to isn't ruled out.", "The remaining notes are on the crystal's structure and ground state.", "The crystal lies 14 meV per atom above another structure of this formula, a measured one (COD 7206075) in space group I4_1/amd."]}, "run_times": {"this_property": ["Our DFT code, r²SCAN single point (6 atoms, 144 k-points): 5 s on 4 vCPUs (AMD EPYC).", "Our DFT code, HSE06 single point with band energies (6 atoms, 200 k-points, bands at 3 k-points): 17 s on 16 vCPUs (AMD EPYC).", "Our DFT code, r²SCAN single point with band energies (6 atoms, 490 k-points, bands at 4 k-points): 9 s on 4 vCPUs (Intel Xeon).", "Our DFT code, r²SCAN DFPT Γ-point phonons, permittivity and Born charges with their ground state (6 atoms, 216 k-points, further k-points of its own for the field's response): 23 s on 4 vCPUs (AMD EPYC).", "Our DFT code, r²SCAN DFPT Γ-point phonons with their ground state (6 atoms, 882 k-points): 14 s on 16 vCPUs (AMD EPYC).", "pydefect, finite-size charge corrections, 30 runs: 1 to 6 s each on 4 vCPUs (AMD EPYC), summing to 80 s.", "Its runs, timed or not, include those on the perfect crystal, and the semilocal search for the defect's structures."]}}